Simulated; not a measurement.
{"formula": "RbH", "space_group": "Fm-3m", "property": "relaxed structure and ground state", "method": {"name": "r²SCAN+rVV10", "program": "dft", "in_general": "The crystal is relaxed with density functional theory in a plane-wave PAW code, using r²SCAN+rVV10, with spin. That is r²SCAN, a meta-GGA functional, with the nonlocal rVV10 term for dispersion forces. DFT starts from a learned potential's guess (PET-MAD or PET-OMat) where that lies near the starting structure, and from the starting structure too where the guess goes far. A few collinear magnetic orders are tried wherever a moment survives, and the relaxation keeps the starting symmetry unless such an order lowers it. All this is at 0 K, for perfectly ordered crystals, without zero-point energy, spin–orbit coupling or a Hubbard U."}, "values": {"volume_Å3_per_atom": 26.3, "density_g_per_cm3": 2.73, "formation_energy_eV_per_atom": -0.279, "cohesive_energy_eV_per_atom": 1.86, "band_gap_eV": 3.24, "least_direct_gap_eV": 3.24, "magnetic_order": "none"}, "structure": {"cell": {"a": 5.948}, "sites": [["Rb", "4a", 0, 0, 0], ["H", "4b", 0.5, 0.5, 0.5]], "relaxed_in": "r²SCAN+rVV10", "starting_structure": "a measured one, of the deuterated compound, from the Crystallography Open Database", "before_relaxation": {"space_group": "Fm-3m", "cell": {"a": 6.026}, "sites": [["Rb", "4a", 0, 0, 0], ["H", "4b", 0.5, 0.5, 0.5]]}}, "measured": ["Measured at 298 K: a = 6.026 Å (Fahlquist et al., Journal of the American Chemical Society, 2011; COD 4106785). That crystal had deuterium in place of hydrogen. The relaxed volume is 3.8% smaller."], "notes_on_the_results": {"notes": ["Relaxed RbH: space group Fm-3m, 2 atoms in the primitive cell, 26.30 Å³ per atom, 2.73 g/cm³", "Neighbours: Rb has 6 H at 2.97 Å [RbH₆ octahedron]. H has 6 Rb at 2.97 Å.", "Formation energy: −0.279 eV per atom, from bcc Rb (space group Im-3m) and H₂ molecules.", "Cohesive energy: 1.86 eV per atom, from free atoms. The elements' own are Rb 0.83, H 2.34.", "Magnetism: no moments survive from a start with parallel spins.", "Band gap (r²SCAN+rVV10): 3.24 eV, direct, at L."]}, "run_times": {"this_calculation": ["r²SCAN+rVV10 single point (2 atoms, 6×6×6 k-mesh, spin-polarised): 5 s on 4 vCPUs (Intel Xeon).", "r²SCAN+rVV10 relaxation, 2 runs (2 atoms): 4 s (9×9×9 k-mesh, 2 steps) and 5 s (6×6×6 k-mesh, 5 steps) on 4 vCPUs (Intel Xeon).", "r²SCAN+rVV10 single point with band energies, 2 runs (2 atoms, 6×6×6 k-mesh): 3 s (bands at 47 k-points) and 3 s (bands at 3 k-points) on 4 vCPUs (Intel Xeon).", "Together these used 80 vCPU-seconds."]}}